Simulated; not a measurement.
{"formula": "TlFe(SO4)2", "space_group": "R-3", "property": "orbital make-up of the electronic states", "method": {"name": "r²SCAN+U (U = 2.5 eV on Fe), with Löwdin's projections of the states", "program": "our DFT code", "known_error": "In our tests on eleven compounds of Cr to Ni, VASP's U, which acts on other orbitals than our DFT code's, gave the d states 1 to 9 points more of the valence edge, in one made the lowest empty state another band's, and moved the d states' centre up by up to 0.4 eV and the anion's p down by up to 0.6 in the five where those were compared, while another choice of orbitals often changes a share by 10 to 60% of itself."}, "notes": ["Our DFT code projects the states on free atoms' orbitals, made orthogonal by Löwdin's method, and our own script averages over energy, so counts and shares are approximate.", "A shell's centre is the mean energy of the middle 80% of its filled states, over all its element's atoms, and its marks are the means around their 10% and 90% points. Its count includes its share of the bonds, so a formally empty shell has one too.", "What a shell has below the lowest energy that is counted, as in the 2s bands of N, O and F, is left out, so its count can be short.", "Energies are from the valence-band top, and states are counted down to −12 eV, or −17 for Tl 6s. A shell may have gaps between its marks, so its centre is a mean and needn't be a level. Weight in a distant band can pull a mark far out, and the centre too.", "The U lowers the filled states of the shell that it acts on and raises the empty ones, so these figures depend on its size.", "The shares of the highest filled and the lowest empty state are means over any states that are degenerate with them. Those within 0.3 eV can differ, since a flatter band nearby can outweigh that state.", "The rest of the states lies in shells that aren't named, such as most elements' outer s, or in no orbital, as between the atoms. Most metals' empty p shells aren't projected on, so their neighbours' counts and shares take in part of that weight.", "These states are calculated without spin–orbit coupling, which would split Tl 6p.", "The remaining notes are on the crystal's structure and ground state.", "In our tests on oxides, the gap in r²SCAN with a U missed measured ones by 0.5 eV on average, and was about as often too wide as too narrow.", "r²SCAN+U can choose the wrong magnetic order, or give one to a crystal that really has none."], "values": {"filled_shells": {"Tl 6s": {"electrons_per_atom": 2.0, "centre_eV": -1.85, "lower_mark_eV": -4.0, "upper_mark_eV": -0.1}, "Tl 6p": {"electrons_per_atom": 0.4, "centre_eV": -3.46, "lower_mark_eV": -7.7, "upper_mark_eV": -1.0}, "Fe 3d": {"electrons_per_atom": 5.6, "centre_eV": -6.08, "lower_mark_eV": -8.4, "upper_mark_eV": -2.3}, "S 3p": {"electrons_per_atom": 1.2, "centre_eV": -6.32, "lower_mark_eV": -7.9, "upper_mark_eV": -3.5}, "O 2p": {"electrons_per_atom": 4.9, "centre_eV": -3.1, "lower_mark_eV": -7.6, "upper_mark_eV": -0.6}}, "shares_within_0.3_eV_of_the_valence_band_top_percent": {"O 2p": 69, "Tl 6s": 26, "Fe 3d": 2, "the rest": 2}, "shares_within_0.3_eV_of_the_conduction_band_bottom_percent": {"Fe 3d": 90, "O 2p": 9, "S 3p": 1, "the rest": 1}, "shares_of_the_highest_filled_state_percent": {"O 2p": 70, "Tl 6s": 26, "Fe 3d": 2, "the rest": 2}, "shares_of_the_lowest_empty_state_percent": {"Fe 3d": 93, "O 2p": 5, "S 3p": 1, "the rest": 1}}, "structure": {"cell": {"a": 4.849, "c": 24.737}, "sites": [["Tl", "3a", 0, 0, 0], ["Fe", "3b", 0, 0, 0.5], ["S", "6c", 0, 0, 0.2347], ["O", "6c", 0, 0, 0.2935], ["O", "18f", 0.0287, 0.3972, 0.8811]], "relaxed_in": "r²SCAN+U (U = 2.5 eV on Fe)", "starting_structure": "a calculated one from the Alexandria database"}, "ground_state": {"method": "r²SCAN+U", "program": "our DFT code", "energy_above_hull_meV_per_atom": 0, "magnetic_order": "antiferromagnetic"}, "run_times": {"this_property": ["Our DFT code, r²SCAN+U single point with density of states (24 atoms, 54 k-points, 588-point k-mesh for the density of states, spin-polarised): 2.4 min on 16 vCPUs (Intel Xeon)."]}}